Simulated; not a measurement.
{"formula": "GdRh2Si2", "space_group": "I4/mmm", "property": "relaxed structure and ground state", "method": {"name": "vdW-DF3-opt2", "program": "VASP 6.6.1", "in_general": "The crystal is relaxed with density functional theory in VASP, a plane-wave PAW code, using vdW-DF3-opt2, a nonlocal van der Waals functional, with spin. DFT starts from a learned potential's guess (PET-MAD or PET-OMat) where that lies near the starting structure, and from the starting structure too where the guess goes far. A few collinear magnetic orders are tried wherever a moment survives, and the relaxation keeps the starting symmetry unless such an order lowers it. All this is at 0 K, for perfectly ordered crystals, without zero-point energy, spin–orbit coupling or a Hubbard U. VASP gives the energies, forces and stresses, and our own optimiser moves the atoms and the cell, with the stress corrected for the finite cutoff."}, "values": {"volume_Å3_per_atom": 16.41, "density_g_per_cm3": 8.48, "formation_energy_eV_per_atom": -1.103, "band_gap_eV": 0.0, "magnetic_order": "antiferromagnetic", "net_spin_moment_μB_per_formula_unit": 0.0, "largest_atomic_spin_moment_μB": 7.0}, "structure": {"cell": {"a": 4.05, "c": 10.006}, "sites": [["Gd", "2a", 0, 0, 0], ["Rh", "4d", 0, 0.5, 0.25], ["Si", "4e", 0, 0, 0.3776]], "relaxed_in": "vdW-DF3-opt2", "starting_structure": "a calculated one from the Materials Project", "before_relaxation": {"space_group": "I4/mmm", "cell": {"a": 4.054, "c": 10.013}, "sites": [["Gd", "2a", 0, 0, 0], ["Rh", "4d", 0, 0.5, 0.25], ["Si", "4e", 0, 0, 0.3769]]}}, "notes_on_the_results": {"notes": ["Relaxed GdRh₂Si₂: space group I4/mmm, 5 atoms in the primitive cell, 16.41 Å³ per atom, 8.48 g/cm³", "Neighbours: Gd has 8 Si at 3.11 Å and 8 Rh at 3.22 Å. Rh has 4 Si at 2.39 Å, 4 Rh at 2.86 Å and 4 Gd at 3.22 Å. Si has 4 Rh at 2.39 Å, 1 Si at 2.45 Å and 4 Gd at 3.11 Å.", "Formation energy: −1.103 eV per atom, from hcp Gd (space group P6_3/mmc, antiferromagnetic in vdW-DF3-opt2, unlike the real metal), fcc Rh (space group Fm-3m) and Si (space group Fd-3m).", "Magnetism: antiferromagnetic, with no net moment. Spins are parallel out to 5.73 Å, and opposed in all of the Gd–Gd pairs at 5.76 Å and in none at 8.10 Å. The spins form alternating (001) layers, 5.0 Å apart. The moments within atomic spheres, whose radii are about 0.4 of each atom's shortest bond and so grow with it, are Gd ±7.00 μB.", "This is the lowest state found from four collinear starts. On the structure relaxed from parallel spins, rougher runs with fewer k-points give the states these energies in meV per Gd, by the share of Gd–Gd pairs that are opposed: this order (none at 4.05 Å, none at 5.73 Å and all at 5.76 Å), −20; all at 4.05 Å, none at 5.73 Å and half at 5.76 Å, −12.0; half at 4.05 Å, all at 5.73 Å and half at 5.76 Å, −0.7; parallel, 0. With each relaxed and with the full k-points, this state lies 17.9 meV per Gd below parallel spins.", "Band gap (vdW-DF3-opt2): none, so it is a metal. The density of states at the Fermi level, averaged over about 0.1 eV, is 0.35 per eV per atom."]}, "run_times": {"this_calculation": ["VASP, vdW-DF3-opt2 single point, 7 runs (spin-polarised): from 28 s (5 atoms, 75 k-points, light settings) to 3.7 min (10 atoms, 144 k-points, light settings) on 16 vCPUs, summing to 15 min.", "The learned potential PET-OMat, finite-difference Hessian to precondition DFT's relaxation, 3 runs: from 7 s to 12 s (both of those: 5 atoms) on 4 vCPUs (AMD EPYC), summing to 29 s.", "VASP, vdW-DF3-opt2 relaxation, 3 runs (spin-polarised, 3 steps): from 2.5 min (5 atoms, 243 k-points) to 8.5 min (10 atoms, 288 k-points) on 16 vCPUs, summing to 15 min.", "VASP, vdW-DF3-opt2 single point with band energies (10 atoms, 288 k-points, bands at 91 k-points, spin-polarised): 4.8 min on 16 vCPUs (Intel Xeon).", "Together these used 9.2 vCPU-hours."]}}